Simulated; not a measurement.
{"formula": "C6H12MgO14P2", "space_group": "P-1", "property": "Seebeck coefficient against doping and temperature", "of": {"carriers": "electrons"}, "method": {"name": "Boltzmann equation at a constant relaxation time, on r²SCAN's bands with spin–orbit coupling and without rVV10", "program": "The DFT code and BoltzTraP2 26.3.1", "known_error": "In our only tests with gaps over 1 eV in r²SCAN, on three oxides and TiCoSb, whose gaps reach 2.2 eV, it fell short of all 14 measured coefficients, typically by a third. Our checks add no k-points between the lines that a note describes, so a value can occasionally be off by several times what they show, above all where many bands cross near an edge, as in a supercell."}, "notes": ["Each mass is that of one parabolic band with as many electrons and the same conductivity or Seebeck coefficient.", "While one sign of carrier conducts, the coefficient depends on how the relaxation time changes with energy, and not on its length. The second set of values has scattering in proportion to the density of states, which in doped crystals missed measurements by more, nearly always falling short, and sometimes had the wrong sign.", "The highest power factor is sought among the dopings of 10¹⁷ to 10²¹ per cm³ that give the coefficient the carriers' own sign, and leave the Fermi level within 0.5 eV of the gap.", "Doping only moves the Fermi level in the static crystal's bands, which is crude at 10²¹ per cm³. Phonon drag and polarons are left out, and whether the crystal can be so doped or so heated isn't calculated.", "The remaining notes are on the crystal's structure and ground state.", "The gap in r²SCAN+rVV10 is typically 20 to 30% too narrow, by our tests."], "caution": "Some of these results are doubtful; see the notes after them.", "structure": {"cell": {"a": 5.046, "b": 5.302, "c": 11.8, "alpha": 87.04, "beta": 88.69, "gamma": 86.47}, "sites": [["Mg", "1a", 0, 0, 0], ["H", "2i", 0.0604, 0.9954, 0.4005], ["H", "2i", 0.2127, 0.1545, 0.7996], ["H", "2i", 0.3022, 0.0626, 0.2839], ["H", "2i", 0.3783, 0.7563, 0.8361], ["H", "2i", 0.4515, 0.3053, 0.5551], ["H", "2i", 0.4408, 0.1263, 0.8883], ["C", "2i", -0.0195, 0.6417, 0.6744], ["C", "2i", 0.1358, 0.1261, 0.3364], ["C", "2i", 0.209, 0.5689, 0.5989], ["P", "2i", 0.2663, 0.4928, 0.1354], ["O", "2i", 0.0879, 0.5482, 0.2494], ["O", "2i", 0.1576, 0.2845, 0.0755], ["O", "2i", 0.2747, 0.7527, 0.0784], ["O", "2i", 0.2794, 0.0471, 0.8632], ["O", "2i", 0.2979, 0.3313, 0.6106], ["O", "2i", 0.3009, 0.7243, 0.5302], ["O", "2i", 0.4486, 0.5823, 0.8188]], "relaxed_in": "r²SCAN+rVV10", "starting_structure": "a measured one from the Crystallography Open Database"}, "values": {"net_doping_per_cm3": [1e+18, 1e+19, 1e+20, 1e+21], "seebeck_coefficient_microvolt_per_K": {"300 K": [-679, -481, -282, -83], "600 K": [-722, -523, -324, -120], "900 K": [-742, -543, -344, -138]}, "seebeck_coefficient_with_scattering_by_density_of_states_microvolt_per_K": {"300 K": [-685, -486, -287, -95], "600 K": [-735, -536, -338, -136], "900 K": [-752, -554, -354, -147]}, "seebeck_coefficient_by_axis_microvolt_per_K": {"best conducting": {"300 K": [-680, -482, -283, -88], "600 K": [-725, -527, -328, -123], "900 K": [-744, -545, -346, -139]}, "second": {"300 K": [-670, -471, -270, -43], "600 K": [-693, -494, -294, -82], "900 K": [-721, -523, -324, -125]}, "third": {"300 K": [-649, -450, -253, -60], "600 K": [-697, -498, -299, -98], "900 K": [-734, -536, -337, -145]}}, "conductivity_over_relaxation_time_1e18_per_ohm_m_s": {"300 K": [0.007, 0.07, 0.69, 6.4], "600 K": [0.0063, 0.063, 0.63, 5.8], "900 K": [0.0056, 0.056, 0.56, 5.1]}, "conductivity_over_relaxation_time_by_axis_1e18_per_ohm_m_s": {"best conducting": {"300 K": [0.018, 0.18, 1.8, 17], "600 K": [0.017, 0.17, 1.7, 16], "900 K": [0.015, 0.15, 1.5, 14]}, "second": {"300 K": [0.0025, 0.025, 0.25, 1.9], "600 K": [0.0019, 0.019, 0.18, 1.4], "900 K": [0.0015, 0.015, 0.14, 1.2]}, "third": {"300 K": [2.7e-05, 0.00027, 0.0026, 0.019], "600 K": [2e-05, 0.0002, 0.0019, 0.015], "900 K": [1.6e-05, 0.00016, 0.0016, 0.013]}}, "fermi_level_above_the_conduction_band_bottom_eV": {"300 K": [-0.16, -0.1, -0.04, 0.06], "600 K": [-0.35, -0.23, -0.1, 0.05], "900 K": [-0.55, -0.37, -0.19, 0.03]}, "conductivity_mass_in_electron_masses": {"300 K": [4.0, 4.0, 4.1, 4.4], "600 K": [4.5, 4.5, 4.5, 4.9], "900 K": [5.0, 5.0, 5.1, 5.6]}, "seebeck_mass_in_electron_masses": {"300 K": [4.2, 4.2, 4.1, 2.9], "600 K": [2.9, 2.9, 2.9, 2.2], "900 K": [2.3, 2.3, 2.2, 1.8]}, "highest_power_factor_over_relaxation_time_1e10_W_per_m_K2_s": {"300 K": 7.1, "600 K": 10, "900 K": 11}, "doping_at_that_power_factor_per_cm3": {"300 K": 3e+20, "600 K": 5e+20, "900 K": 6e+20}, "seebeck_coefficient_at_that_power_factor_microvolt_per_K": {"300 K": -178, "600 K": -186, "900 K": -191}, "gap_of_these_bands_eV": 3.72}, "ground_state": {"method": "r²SCAN+rVV10", "program": "dft", "energy_above_hull_meV_per_atom": 132, "magnetic_order": "none"}, "notes_on_the_results": {"notes": ["The bands have a gap of 3.72 eV, against a gap of 3.72 eV without spin–orbit coupling.", "Within 0.3 eV of their bottom, the conduction bands have minima at the zone-boundary point k = (0.5, 0.5, 0) (one valley). Here k is in the reciprocal axes of the conventional cell. Valleys with a barrier of under 15 meV between them count as one. Where two bands cross, the interpolation can make the crossing look like a valley.", "The sums count the calculated bands' states within 1.2 eV of the band edges, with BoltzTraP2's limit on the Fermi function's argument (fd._FD_XMAX) set to 60. For the second set, our script finds the mean squared velocity at each energy in bins of 0.005 meV, on up to eight randomly shifted k-meshes.", "BoltzTraP2 interpolated the bands from 820 k-points that symmetry leaves distinct, and misses further points near the edges by about 1 meV. The crystal's lattice planes lie up to 11.8 Å apart, so each k-point near a band edge was put on a line of 16 across the zone, at right angles to those planes. As a check, the sums were repeated with lines of half as many, and with a Fourier series that is smoother from one line to the next, each time with other random shifts. That changes the given tables of Seebeck coefficients and conductivities by 1% or less, with a coefficient's size taken as at least 86 μV/K and at most 500.", "The values without an axis are for grains of all orientations side by side. In so low a symmetry the axes are the conductivity's principal ones, which are found anew at each doping and temperature. It can conduct under 5% as well along the third as it does at best, so the coefficient there is of little use.", "The remaining notes are on the crystal's structure and ground state.", "Its volume ends 6% smaller than in the measured structure from which it began. The calculation leaves out thermal and zero-point expansion."]}, "run_times": {"this_property": ["r²SCAN single point, 2 runs (35 atoms): 7 s (32 k-points) and 17 s (128 k-points) on 16 vCPUs (AMD EPYC).", "r²SCAN single point with band energies, 3 runs (35 atoms, 32 k-points): from 7 s (bands at 15 k-points) to 20 s (bands at 134 k-points) on 16 vCPUs (AMD EPYC), summing to 35 s.", "r²SCAN+SOC single point with band energies, 2 runs (35 atoms, 32 k-points): 32 s (bands at 68 k-points) and 49 s (bands at 95 k-points) on 16 vCPUs (AMD EPYC).", "r²SCAN+SOC single point with band energies, 3 runs (35 atoms, 32 k-points): from 1.9 min to 4.3 min (both of those: bands at 230 k-points) on 16 vCPUs (Intel Xeon), summing to 9.7 min.", "BoltzTraP2, band interpolation and Boltzmann transport, 3 runs (35 atoms, 8 bands): from 22 s (412 irreducible k-points) to 41 s (820 irreducible k-points) on 4 vCPUs (AMD EPYC), summing to 1.7 min.", "BoltzTraP2, band interpolation and search for valleys (35 atoms, 8 bands, 135 irreducible k-points): 2 s on 4 vCPUs (Intel Xeon).", "Together these used 3.3 vCPU-hours."]}}